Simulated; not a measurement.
{"formula": "Bi", "space_group": "R-3m", "property": "dilute substitutional solute", "of": {"solute": "Mg"}, "method": {"name": "r²SCAN+rVV10 supercell, relaxed in a fixed cell and corrected for its strain", "program": "dft", "known_error": "In pure non-magnetic metals, plain r²SCAN missed 22 measured heats of solution by 0.13 eV on average and up to 0.5, 32 changes of volume by 0.6 Å³ and up to 3.8, with transition metals' the worst, and 18 bindings with a vacancy by 0.07 eV and up to 0.2, and all three heats at saturation were 0.3 to 0.7 eV too high."}, "notes": ["One atom of Mg took the place of one of Bi in a supercell of 50 atoms that repeats every 12.0 Å, and the atoms were relaxed in the fixed cell.", "No site between the atoms was calculated. Each relaxation kept its starting symmetry, so a lower form with less would have been missed. Zero-point motion and the entropy of vibrations are left out.", "The values leave out spin–orbit coupling."], "structure": {"cell": {"a": 4.52, "c": 12.042}, "sites": [["Bi", "6c", 0, 0, 0.2336]], "relaxed_in": "r²SCAN+rVV10", "starting_structure": "a measured one from the Crystallography Open Database"}, "values": {"replaces": "Bi", "heat_of_solution_from_its_element_eV": 0.4, "heat_of_solution_at_saturation_eV": 0.91, "change_of_volume_Å3_per_solute_atom": -12.9}, "ground_state": {"method": "r²SCAN+rVV10", "program": "dft", "energy_above_hull_meV_per_atom": 0, "magnetic_order": "none"}, "notes_on_the_results": {"notes": ["Its heat of solution is 0.40 eV, counted from hcp Mg (space group P6_3/mmc). At saturation the heat is 0.91 eV, with a chemical potential, counted from the element at 0 K, of −0.52 eV for Mg, in equilibrium with solid Mg₃Bi₂ from the Materials Project. The higher that is, the less dissolves.", "Relaxing moves the nearest atoms: 6 Bi by 0.10 Å inwards on average. By the cell's stress and the host's bulk modulus, each atom of Mg would shrink the crystal by 12.9 Å³, or 36% of a mean atom's volume. No moment was put on the solute."]}, "run_times": {"this_property": ["Choice of a supercell: 4 s on 16 vCPUs (AMD EPYC).", "r²SCAN+rVV10 single point, 3 runs (2 atoms, 3,125 k-points): 7 to 12 s each on 4 vCPUs (AMD EPYC), summing to 29 s.", "r²SCAN+rVV10 single point (50 atoms, 5×5×5 k-mesh): 2.3 min on 16 vCPUs (AMD EPYC).", "r²SCAN+rVV10 relaxation in a fixed cell, 2 runs (50 atoms, 3×3×3 k-mesh): 77 s (5 steps) and 81 s (6 steps) on 16 vCPUs (AMD EPYC).", "Together these used 82 vCPU-minutes.", "Its runs, timed or not, include those on the perfect crystal, but not any shared ones behind its elements' energies and its competing phases."]}}